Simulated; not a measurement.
{"formula": "AgNb3O8", "space_group": "P2_1/c", "property": "refractive index and optical absorption", "method": {"name": "r²SCAN by independent particles, moved to HSE06's gap, without excitons, local fields, phonons or spin–orbit coupling", "program": "dft", "known_error": "In our tests on 54 crystals with direct gaps over 1.2 eV, it missed the refractive index measured below the gap by 3% on average, while Abbe numbers were about a quarter too high, and absorption near the edge was often only half the measured."}, "notes": ["The onsets share the error of HSE06's gap. In our tests on 25 oxides of early transition metals to which it gave 2 to 4 eV, HSE06 missed the measured gap, mostly an edge of absorption, by 0.4 eV on average, and was usually too wide.", "Coordinates of k are in the reciprocal axes of the conventional cell.", "The remaining notes are on the crystal's structure and ground state.", "r²SCAN puts Cu's and Ag's filled d levels too high, so such a compound's gap is typically 0.8 to 1.5 eV too narrow, and can close."], "values": {"refractive_index_at_long_wavelengths": 2.3, "electronic_permittivity": 5.3, "refractive_index_at_589_nm": 2.4, "refractive_index_at_589_nm_by_polarisation": {"at 36° from a": 2.33, "along b": 2.41, "at 19° from c": 2.47}, "birefringence_at_long_wavelengths": 0.117, "birefringence_at_589_nm": 0.142, "abbe_number": 16, "onset_of_direct_absorption_at_1_per_μm_eV": 3.33, "onset_above_band_gap_eV": 0.1, "onset_of_direct_absorption_at_10_per_μm_eV": 3.47, "direct_absorption_at_589_nm_per_μm": 0, "efficiency_of_an_ideal_solar_cell_0.5_μm_thick_by_direct_absorption_percent": 2.0}, "structure": {"cell": {"a": 7.731, "b": 5.173, "c": 15.772, "beta": 107.23}, "sites": [["Ag", "4e", 0.2243, 0.238, 0.0753], ["Nb", "4e", 0.0126, 0.7326, 0.1676], ["Nb", "4e", 0.2605, 0.7383, 0.4203], ["Nb", "4e", 0.496, 0.2335, 0.3312], ["O", "4e", 0.0266, 0.5383, 0.4013], ["O", "4e", 0.0756, 0.591, 0.7807], ["O", "4e", 0.1442, 0.0435, 0.4409], ["O", "4e", 0.2336, 0.6366, 0.158], ["O", "4e", 0.2908, 0.0842, 0.843], ["O", "4e", 0.3667, 0.6392, 0.5352], ["O", "4e", 0.4272, 0.0665, 0.2225], ["O", "4e", 0.452, 0.5775, 0.8916]], "relaxed_in": "r²SCAN", "starting_structure": "a guess, made by putting other elements into another crystal's structure, and relaxing or resizing it with learned potentials"}, "ground_state": {"method": "r²SCAN", "program": "dft", "energy_above_hull_meV_per_atom": 0, "magnetic_order": "none"}, "notes_on_the_results": {"notes": ["Every transition is moved up by 1.09 eV, which makes the least direct gap 3.31 eV, as in HSE06. The band gap in HSE06 is 3.24 eV, and without phonons nothing is absorbed between the two.", "The transition across r²SCAN's least direct gap, at a point near k = (0.32, 0.24, −0.38), is weak: its Kane energy 2|p|²/m is 0.04 eV, as a mean over polarisations. The first transition at that point whose mean Kane energy is 1 eV or more lies 2.32 eV higher.", "The polarisations' onsets lie close together: their spread, from where one reaches 1 per μm to where all do, is 0.06 eV.", "Up to 10 eV, the mean ε₂, smoothed by 0.1 eV, has peaks of 2.2 at 3.6 eV and 7.0 at 6.3 eV."]}, "run_times": {"this_property": ["HSE06 single point with band energies (48 atoms, 18 k-points, bands at 9 k-points): 2.1 min on 32 vCPUs (Intel Xeon).", "r²SCAN single point with independent-particle optics (48 atoms, 36 k-points, 18-point k-mesh for the optics, 406 bands, k·p interpolation between the k-points): 1.9 min on 16 vCPUs (Intel Xeon).", "r²SCAN single point with independent-particle optics (48 atoms, 36 k-points, 1 k-point for the optics, 126 empty bands): 58 s on 16 vCPUs (Intel Xeon).", "Together these used 1.9 vCPU-hours."]}}